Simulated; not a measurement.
{"material": "amorphous SiO₂/largely crystalline HfO₂ with an oxide layer of 50% Ba and 50% W", "family": "dipole layers between amorphous silica and largely crystalline hafnia", "design": {"dopant": "Ba", "codopant": "W", "share": 50}, "added_cations_1e14_per_cm2": {"Ba": 3.63, "W": 3.63}, "method": "Learned potentials made this structure. NEP89 quenched the two films, and PET-MAD relaxed them, and then, with every mass set to 25 u, melted the middle of the stack at 5000 K, held it at 3200 K for 4.5 ps, cooled it to 1400 K in 9 ps and then to 100 K, and relaxed it. r²SCAN at 500 eV (PAW, Γ point, dipole correction) then relaxed it for up to 12 steps, towards 0.12 eV/Å. Atoms tagged 0 stayed where the potentials put them, and those tagged 2 moved as one body. The undoped stacks' and crystalline oxides' values were calculated beforehand in the DFT code, with the same PAW files. A threshold shift is the vacuum step of a blank, which is the same stack with a layer of HfO₂, less this stack's.", "check_against_measurements": "This method missed its check: for six elements, differences between mean shifts were 0.32 V off, where 0.25 was allowed and predicting no change gives 0.44. That supports a large change's direction, and not its size. The other quantities are unchecked. No measured shift was compared for Ba. No measured shift was compared for W.", "limits": "There is no silicon channel, gate metal or fixed charge, and the layer was put at the interface by hand. The potentials have no explicit long-range electrostatics. PET-MAD's energies favour large dipoles more than r²SCAN's do, so it probably exaggerates differences between layers. The slab's free faces can set its gap. The melt's height is fixed by an assumed volume for each oxide, which the added thickness mostly repeats.", "note": "This is one small glass. Its step scatters from glass to glass by 0.6 to 1.2 V, depending on the layer, so only the mean of many is a prediction. A state's shares are as the DFT code divides it among the atoms, and another division would give other shares.", "zero_of_the_shifts": "The blank only adds HfO₂ to HfO₂, which should shift nothing, yet its vacuum step lies 0.26 ± 0.05 V from that of the stack with no layer, for an unknown cause. So the zero of these shifts is unsure by about that much, and those from the blank were mostly more negative than the measured ones.", "threshold_shift_of_all_cells_V": {"mean": -0.804, "standard_error": 0.086, "cells": 128, "mean_from_the_stack_with_no_layer": -0.54}, "r2SCAN": {"vacuum_step_hafnia_less_silica_eV": 0.301, "slab_gap_eV": 3.475, "highest_filled_state_shares": {"O": 0.95, "Si": 0.0, "Hf": 0.04, "Ba": 0.0, "W": 0.0}, "lowest_empty_state_shares": {"O": 0.61, "Si": 0.18, "Hf": 0.01, "Ba": 0.02, "W": 0.18}, "threshold_shift_V": -1.277, "largest_force_left_eV_per_angstrom": 1.411, "dopants": {"Ba": {"effective_coordination_number": 6.4, "oxygen_bond_angstrom": 2.705, "share_of_its_oxygens_on_Si": 0.24, "share_of_its_oxygens_on_Hf": 0.44}, "W": {"effective_coordination_number": 4.2, "oxygen_bond_angstrom": 1.806, "share_of_its_oxygens_on_Si": 0.06, "share_of_its_oxygens_on_Hf": 0.5}}, "Si_O_Si_bridges": 48, "oxygens_on_one_Si": 1, "O_O_bonds": 0}, "structure_from_the_learned_potentials": {"cell_angstrom": [10.5, 10.5, 30.0], "elements": "O O O O O O Si O Si Si Si O O O O O Si Si Si O O O O O O Si Si Si O O O Si O O O O Si O O O O Si O O O O Si Si O O Si Si O O Si O O O O O Si Si Si Si O O O Si O O O Si O O Hf O O Hf O Hf O O O Hf O Hf O O O O Hf O Hf Hf Hf Hf O O O O O O Hf O O O Hf O Hf O O O O Hf O O Hf Hf O O O Hf O O Hf O Hf O O O Hf Hf O O O Hf Hf O O O O Hf O O O O O Ba W O O O W O W O O Ba Ba O O O O W O O Ba O", "tags": "101110011011010001010010011000100001011110010000100011110011111001010101211122122221221112212111211211222111121122221212211221122111221221112221111111111111111111111111", "positions_angstrom": [[7.818, 2.604, 9.705], [5.072, 6.774, 6.318], [5.93, 5.679, 9.503], [8.129, 4.341, 11.648], [0.98, 8.316, 11.796], [7.881, 7.636, 5.98], [1.552, 8.604, 6.323], [5.72, 8.302, 10.411], [4.342, 5.311, 9.53], [4.148, 9.952, 6.156], [8.064, 0.017, 11.518], [3.771, 6.426, 10.559], [2.979, 3.093, 6.225], [3.556, 2.172, 12.261], [3.766, 5.393, 8.047], [9.77, 1.144, 8.412], [4.413, 2.364, 6.456], [5.438, 8.862, 11.899], [8.202, 1.289, 8.816], [4.034, 3.864, 10.204], [1.189, 4.68, 7.807], [5.832, 3.13, 6.148], [1.742, 0.294, 12.014], [2.469, 7.542, 7.188], [9.342, 5.638, 5.259], [0.993, 6.748, 11.46], [3.326, 0.656, 11.709], [9.357, 4.074, 5.706], [6.7, 7.83, 8.172], [0.802, 9.751, 7.186], [1.108, 6.475, 9.845], [0.252, 5.694, 8.668], [4.373, 0.968, 5.608], [9.897, 6.681, 7.667], [2.63, 5.498, 5.724], [7.953, 6.812, 10.479], [3.447, 0.871, 8.61], [8.052, 1.562, 12.078], [0.631, 9.879, 9.773], [5.958, 2.909, 11.675], [10.039, 6.106, 11.871], [7.42, 2.819, 6.428], [1.883, 1.278, 8.426], [4.372, 4.812, 12.6], [0.444, 3.66, 5.618], [4.423, 2.023, 8.045], [1.805, 4.212, 6.35], [0.62, 0.262, 8.426], [6.94, 9.53, 12.249], [3.784, 10.035, 7.748], [9.432, 7.019, 6.127], [6.34, 7.835, 6.594], [4.334, 9.998, 12.275], [9.634, 4.894, 9.55], [6.586, 7.165, 9.623], [2.198, 6.279, 12.471], [8.34, 2.939, 5.02], [7.462, 1.465, 7.361], [3.941, 6.215, 15.285], [3.707, 0.615, 10.159], [4.449, 3.436, 11.724], [8.914, 5.519, 10.838], [3.81, 6.288, 12.187], [3.541, 6.37, 6.773], [8.438, 3.956, 7.104], [7.848, 0.057, 9.883], [2.795, 9.296, 5.45], [7.5, 2.88, 11.268], [5.598, 9.187, 6.03], [9.599, 10.099, 11.912], [0.24, 7.899, 5.584], [0.604, 9.79, 11.36], [7.792, 3.113, 22.962], [3.604, 10.438, 19.19], [2.443, 6.669, 20.825], [1.193, 3.554, 15.777], [7.792, 10.114, 22.962], [3.954, 1.359, 23.459], [3.239, 4.835, 17.618], [1.288, 6.608, 24.554], [7.836, 1.361, 24.919], [10.32, 6.61, 23.16], [10.32, 3.11, 23.162], [7.581, 3.105, 20.792], [2.583, 4.859, 24.93], [1.289, 3.108, 24.555], [3.612, 2.862, 19.227], [6.444, 0.023, 19.136], [8.948, 1.403, 21.258], [7.836, 4.86, 24.917], [6.543, 3.107, 24.549], [3.647, 8.422, 21.37], [9.206, 4.859, 23.446], [2.282, 3.142, 20.858], [4.762, 4.739, 19.348], [7.618, 10.153, 20.766], [0.142, 1.358, 24.975], [3.711, 4.684, 21.235], [0.933, 1.416, 17.692], [5.396, 1.358, 24.98], [1.197, 9.849, 16.024], [5.73, 5.444, 17.625], [1.289, 10.107, 24.555], [0.142, 4.86, 24.976], [2.542, 6.612, 22.973], [6.415, 5.123, 20.569], [10.239, 1.42, 19.407], [8.922, 4.801, 21.323], [5.085, 1.329, 19.782], [10.318, 10.108, 23.163], [4.111, 3.294, 15.885], [3.687, 1.354, 21.369], [5.067, 10.108, 23.167], [6.543, 6.607, 24.548], [2.583, 1.362, 24.931], [5.396, 8.357, 24.98], [10.229, 8.284, 19.648], [9.206, 1.359, 23.447], [1.182, 1.322, 20.772], [2.541, 3.113, 22.971], [7.793, 6.612, 22.962], [10.235, 4.928, 19.677], [9.065, 3.093, 19.364], [2.584, 8.361, 24.928], [3.955, 8.358, 23.457], [1.175, 8.367, 21.069], [2.459, 10.016, 20.834], [5.396, 4.858, 24.98], [7.835, 8.36, 24.916], [1.013, 6.599, 19.245], [7.594, 6.685, 20.927], [2.503, 2.967, 17.422], [0.142, 8.357, 24.977], [5.067, 3.108, 23.167], [9.012, 8.409, 21.344], [6.543, 10.107, 24.549], [9.206, 8.358, 23.446], [1.165, 4.886, 21.158], [6.435, 1.365, 21.286], [9.196, 10.137, 19.383], [5.067, 6.607, 23.165], [3.954, 4.858, 23.458], [2.541, 10.114, 22.972], [6.121, 3.012, 19.326], [1.241, 9.702, 18.976], [9.982, 5.761, 14.834], [6.318, 4.861, 15.012], [1.746, 6.81, 16.638], [10.048, 4.316, 15.857], [3.218, 8.781, 17.137], [1.144, 3.463, 19.09], [3.308, 1.125, 16.87], [8.87, 9.0, 16.301], [6.586, 8.327, 20.614], [4.87, 4.917, 16.06], [3.896, 6.566, 19.488], [7.274, 8.192, 16.254], [10.449, 1.026, 14.661], [5.416, 8.324, 18.286], [8.941, 6.624, 19.458], [8.932, 3.104, 15.264], [9.864, 4.921, 17.506], [8.766, 0.249, 16.462], [2.242, 10.259, 17.435], [4.876, 7.492, 12.687], [9.431, 8.748, 14.639], [7.65, 6.684, 14.03], [9.949, 8.164, 17.478]]}, "structure_after_r2SCAN": {"cell_angstrom": [10.5, 10.5, 30.0], "elements": "O O O O O O Si O Si Si Si O O O O O Si Si Si O O O O O O Si Si Si O O O Si O O O O Si O O O O Si O O O O Si Si O O Si Si O O Si O O O O O Si Si Si Si O O O Si O O O Si O O Hf O O Hf O Hf O O O Hf O Hf O O O O Hf O Hf Hf Hf Hf O O O O O O Hf O O O Hf O Hf O O O O Hf O O Hf Hf O O O Hf O O Hf O Hf O O O Hf Hf O O O Hf Hf O O O O Hf O O O O O Ba W O O O W O W O O Ba Ba O O O O W O O Ba O", "tags": "101110011011010001010010011000100001011110010000100011110011111001010101211122122221221112212111211211222111121122221212211221122111221221112221111111111111111111111111", "positions_angstrom": [[7.87, 2.632, 9.649], [5.072, 6.774, 6.318], [5.844, 5.717, 9.5], [8.032, 4.348, 11.576], [0.974, 8.237, 11.756], [7.881, 7.636, 5.98], [1.552, 8.604, 6.323], [5.699, 8.387, 10.345], [4.237, 5.385, 9.637], [4.148, 9.952, 6.156], [8.062, 0.048, 11.478], [3.784, 6.388, 10.811], [2.979, 3.093, 6.225], [3.487, 2.115, 12.203], [3.766, 5.393, 8.047], [9.77, 1.144, 8.412], [4.413, 2.364, 6.456], [5.446, 8.843, 11.874], [8.202, 1.289, 8.816], [3.923, 3.858, 10.146], [1.189, 4.68, 7.807], [5.832, 3.13, 6.148], [1.721, 0.227, 11.988], [2.469, 7.542, 7.188], [9.342, 5.638, 5.259], [1.021, 6.653, 11.461], [3.308, 0.585, 11.691], [9.357, 4.074, 5.706], [6.7, 7.83, 8.172], [0.802, 9.751, 7.186], [1.137, 6.424, 9.827], [0.252, 5.694, 8.668], [4.373, 0.968, 5.608], [9.897, 6.681, 7.667], [2.63, 5.498, 5.724], [7.91, 6.82, 10.455], [3.447, 0.871, 8.61], [8.096, 1.595, 12.02], [0.658, 9.84, 9.739], [5.886, 2.726, 11.447], [10.006, 6.07, 11.786], [7.42, 2.819, 6.428], [1.883, 1.278, 8.426], [4.425, 4.623, 12.568], [0.444, 3.66, 5.618], [4.423, 2.023, 8.045], [1.805, 4.212, 6.35], [0.62, 0.262, 8.426], [6.954, 9.565, 12.205], [3.784, 10.035, 7.748], [9.432, 7.019, 6.127], [6.34, 7.835, 6.594], [4.322, 9.959, 12.264], [9.598, 4.894, 9.494], [6.518, 7.18, 9.632], [2.118, 6.114, 12.495], [8.34, 2.939, 5.02], [7.462, 1.465, 7.361], [3.74, 6.334, 14.298], [3.692, 0.556, 10.139], [4.406, 3.349, 11.618], [8.856, 5.505, 10.781], [3.835, 6.193, 12.624], [3.541, 6.37, 6.773], [8.438, 3.956, 7.104], [7.809, 0.074, 9.849], [2.795, 9.296, 5.45], [7.456, 2.872, 11.201], [5.598, 9.187, 6.03], [9.579, 10.051, 11.797], [0.24, 7.899, 5.584], [0.596, 9.71, 11.331], [8.241, 3.582, 22.569], [4.038, 10.928, 18.737], [2.839, 7.128, 20.426], [1.398, 3.789, 15.282], [8.24, 10.584, 22.57], [4.402, 1.829, 23.066], [3.272, 5.321, 16.793], [1.737, 7.078, 24.162], [8.284, 1.831, 24.526], [10.769, 7.08, 22.768], [10.768, 3.58, 22.77], [8.075, 3.512, 20.441], [3.032, 5.328, 24.538], [1.737, 3.578, 24.162], [4.032, 3.395, 18.707], [6.886, 0.51, 18.732], [9.396, 1.908, 20.862], [8.284, 5.33, 24.525], [6.992, 3.577, 24.156], [4.107, 8.872, 20.914], [9.654, 5.329, 23.054], [2.746, 3.593, 20.463], [5.196, 5.231, 18.932], [8.054, 10.623, 20.385], [0.591, 1.828, 24.582], [4.167, 5.137, 20.817], [1.283, 1.815, 17.266], [5.845, 1.827, 24.587], [1.583, 10.168, 15.709], [5.798, 5.804, 16.992], [1.738, 10.577, 24.162], [0.59, 5.33, 24.584], [2.991, 7.082, 22.58], [6.75, 5.864, 19.957], [10.679, 1.916, 19.017], [9.289, 5.262, 20.923], [5.538, 1.822, 19.365], [10.767, 10.578, 22.771], [4.547, 3.589, 15.457], [4.142, 1.848, 20.934], [5.515, 10.578, 22.774], [6.991, 7.077, 24.155], [3.032, 1.832, 24.539], [5.844, 8.827, 24.587], [10.656, 8.759, 19.29], [9.654, 1.829, 23.054], [1.645, 1.761, 20.353], [2.989, 3.583, 22.579], [8.242, 7.082, 22.569], [10.653, 5.402, 19.314], [9.481, 3.567, 18.955], [3.032, 8.831, 24.536], [4.404, 8.828, 23.065], [1.61, 8.846, 20.715], [2.914, 10.458, 20.437], [5.844, 5.328, 24.587], [8.284, 8.83, 24.524], [1.4, 7.07, 18.876], [8.036, 7.209, 20.564], [2.772, 3.387, 17.01], [0.59, 8.827, 24.584], [5.515, 3.578, 22.774], [9.446, 8.894, 20.956], [6.991, 10.577, 24.156], [9.655, 8.828, 23.054], [1.598, 5.326, 20.763], [6.877, 1.808, 20.896], [9.666, 10.626, 19.02], [5.516, 7.077, 22.773], [4.402, 5.328, 23.066], [2.989, 10.584, 22.58], [6.56, 3.536, 19.035], [1.753, 10.032, 18.558], [10.285, 6.199, 14.524], [6.312, 5.465, 14.429], [1.892, 7.408, 16.163], [10.352, 4.742, 15.519], [3.739, 9.215, 16.623], [1.542, 3.859, 18.719], [3.618, 1.578, 16.421], [9.145, 9.488, 15.997], [7.018, 8.857, 20.281], [4.891, 5.296, 15.474], [4.147, 6.946, 18.946], [7.528, 8.725, 15.904], [10.88, 1.502, 14.484], [5.782, 8.767, 18.038], [9.373, 7.092, 19.1], [9.106, 3.594, 15.085], [10.391, 5.391, 17.172], [9.105, 0.736, 16.152], [2.723, 10.625, 17.033], [5.091, 7.484, 12.668], [9.787, 9.18, 14.38], [7.979, 7.199, 13.69], [10.206, 8.633, 17.171]]}, "run_times": ["melt and quench of 2 cells with the learned potential PET-MAD, 64 runs (168 atoms): 2,217 to 6,016 s each on 4 vCPUs (AMD EPYC, Intel Xeon).", "r²SCAN relaxation, 128 runs (168 atoms): 144 to 1,282 s each on 16 vCPUs (AMD EPYC, Intel Xeon).", "HSE06 single point, 4 runs (168 atoms): 447 to 1,241 s each on 16 vCPUs (AMD EPYC, Intel Xeon)."]}